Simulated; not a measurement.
{"film": "amorphous In–Sn–Zn oxide (In:Sn:Zn = 1:1:1)", "defect": "one added H", "series": "Added H atoms in amorphous In–Sn–Zn oxide (In:Sn:Zn = 1:1:1), from site to site", "method": "Plane-wave PAW DFT in our DFT code, at the one k-point (¼, ¼, ¼) and at the film's own fixed lattice. r²SCAN found the structures, with the middle of a smooth cutoff at 330 eV in the searches and then at 540 eV. HSE06, DD-PBE0 and HISS are single points at those structures, at 510 eV. DD-PBE0 has 1/ε∞ = 0.256 of exact exchange, by the film's calculated ε∞, and HISS is a double range-separated hybrid. An even number of electrons was relaxed without spin, and then tested for a lower magnetic state in r²SCAN, but in the hybrids only at saddles with a narrow gap. \"HSE06, relaxed\" is no single point, but has each structure converged again in HSE06. At each charge DFT relaxed starting structures about the site, and for a full shell that stayed there a learned potential proposed more. The lowest form at the site was taken, which needn't be the lowest in the cell. Where hops were searched, it then settled, step by step, into any lower minimum that it reaches with its electrons kept, either over less than 0.2 eV or, if that minimum is no hop away, by a way no higher than its lowest hop. Values are for the settled form unless they say otherwise. H was searched throughout one sphere, of radius 3.5 Å about an O, so its forms lie at different places. At +1 it's a hydroxyl. At −1 it was searched as H⁻ on metal, and separately as a hydroxyl beside two electrons that metals trap within 4.2 Å of the H, and a level takes the lower of those in each method unless it says otherwise. That second search mostly began by drawing two metals together as the O between them made way, or by making room for a lone pair on any Sn, Sb or Ge. It had no learned potential, hops or settling, so how fast its form arises is unknown, and charge 0 wasn't started from it. A hop moves an O or H by over 1.5 Å to another site, or changes what an H is bonded to. It keeps any trapped electrons at every minimum and saddle on its way, and in r²SCAN has a barrier back of at least 0.15 eV. Its barrier is r²SCAN's highest saddle over the start, with no zero-point energy or correction for images. Where it has several, those within 0.1 eV of that one were tested too, and some lower ones, as where its prefactor is large. Its rate adds the waiting time over any of them that lengthens the wait by a quarter or more in some method. An untested one may still be the slowest. A rate is along that one way, and counts no time in any minimum but the start. A hop's end may fall further. A single hop may be undone, so these aren't the activation energies of diffusion. Climbing-image nudged elastic bands (NEBs) ran towards the likeliest neighbouring minima. A saddle was sought at each hump, and any that converged was relaxed down both sides, until saddles, or NEBs with no hump, joined the two ends, or a few rounds had run. The lowest hops found are given, with each sort of end in turn. Rates are from harmonic transition-state theory with quantum modes and no thermal expansion, times Skodje and Truhlar's tunnelling factor for a parabolic barrier. A prefactor is one saddle's rate divided by exp(−barrier/kT), so it includes the zero-point energy, which the barrier leaves out. Every method's rate has r²SCAN's prefactor, in which any other mode within 15 cm⁻¹ of zero counts as 15. The modes are the whole cell's, at the lower cutoff. Structures and charges are r²SCAN's. A metal counts as bonded to O and to H within 2.65 and 2.45 Å for In, 2.6 and 2.35 Å for Sn and 2.5 and 2.25 Å for Zn. A bond to O is broken or made if it passes that by 0.15 Å on both sides. Coordinates are in Å from the O, the vacant site, the H or the middle of two H.", "film's_making": "The film is modelled by 6 cubic and periodic cells of 150 atoms, with no surface and no hydrogen of their own. They're fully oxidised (In at +3, Sn at +4, Zn at +2), so no cation dopes them, and they have no carriers. A learned potential cooled each from a melt, at 30 K/ps from 1,900 to 700 K, at no pressure. Its cations began mixed at random, and cells so small can't show whether they would separate. 1 more of this film's cells was dropped for beginning to crystallise. r²SCAN relaxed the cells to zero pressure, though a cube keeps a shear stress, mostly of 1 to 2 GPa, and aged them: it put a vacancy (neutral, and +2) or a proton at each O, or a hydride beside each metal atom, relaxed, undid that and relaxed again, and kept forms that were over 0.04 eV lower with no O–O or metal–metal bond. A wider search can still find lower ones. A sputtered or ALD film isn't made so, and its structure may differ.", "known_errors": "A random sample of defects was repeated, across some tens of amorphous oxides of In or Sn with various other cations. At the same structures, 55 r²SCAN barriers differed in VASP by 0.04 eV (root mean square; 5% of their mean). Against the RPA at the same structures, 227 barriers differed by 14% of their mean in r²SCAN, 8% in HSE06, 7% in DD-PBE0 and 18% in HISS (root mean squares). On average r²SCAN's were 7% lower, and HISS's 7% higher. The following tests are of the same methods in amorphous In–Ga–Zn oxides, and not in this film. At 34 sites r²SCAN's search was repeated with twice the effort and another seed. Of their 50 lowest barriers, 37 stayed within 0.05 eV. The rest moved by a median of 24%, and three several-fold, mostly as the defect began in another form. At the full cutoff and with opposite finite differences, 12 hops' r²SCAN prefactors moved by 0.08 of a decade (root mean square; 20%), but the harmonic approximation itself wasn't tested. Converged again in cells eight times as large, in r²SCAN at the lower cutoff, 61 barriers moved by 0.10 eV (root mean square; 12% of their mean), and most where the defect rearranges the film widely. Nine more had saddles whose filled level lay over r²SCAN's conduction edge or within 0.3 eV of it, and at least four of those ionised. Even with their electrons kept at the defect, the nine fell by 25% on average (17% in HSE06 at those structures), and two by over 75%. ", "lab_check": "Nothing that this method gives for defects in this film has been checked against measurements. Against six measured amorphous oxides with Sn or Mg, HSE06's gaps were on average 31% too narrow, and HISS's and DD-PBE0's 12 and 15% off (root mean squares). What follows is of the same method in oxides of In, Ga and Zn alone. We found no measurement of single hops in a film, or of H⁻'s, so only H⁺'s long-range diffusion was tested. For H⁺ in crystalline In₂O₃, HSE06's diffusivity at 450 °C was 6 times the measured one, within our bar of 30 times, but its activation energy was 44% (0.21 eV) too high, which misses our bar of 25%. In amorphous InGaZnO₄, HSE06's diffusivity (a geometric mean of eight cells) was off from four measured ones by a factor of 12 (from the logarithms' root mean square), within the bar of 30, being about 12 times too low at 100 °C and 19 times too high at 400. Its activation energy was 54% (0.44 eV) over the slope through those four, which misses the bar of 25%, and the other methods' were 46 to 68% over. The search was widened after the first comparison, in which HSE06 had a factor of 14 and 61%. The four are from one study, by way of a later paper's figure, of films rich in H whose ratio we took to be 1:1:1, and don't lie on one line: deuterium's slope up to 200 °C is 0.89 eV, and H's from 300 °C is 1.29. In crystalline ZnO, where we set no bar as measured slopes disagree, HSE06's diffusivity at 300 °C was about 85 times two measured ones, which traps may lower. Models of films' anneals and transistors' drift that were built on like calculations have missed their tests against measurements.", "cell": {"atoms": "In20 Sn20 Zn20 O90", "side_Å": 12.37, "film's_density_g/cm³": 6.49}, "site": "cell 1, site 133, an O that was chosen at random, apart from its cell's others", "charges": [{"charge": "+1", "start": {"hydrogen_is": "a hydroxyl", "hydrogen": [{"nearest_O_Å": 1.001, "next_O_Å": 1.59, "between_those_O_Å": 2.59, "nearest_O's_metals": "Zn at 1.97 Å (4 O), Zn at 2.05 Å (4 O), In at 2.30 Å (7 O)", "Bader_charge_e": 0.61}]}, "search": "19 relaxations at neighbouring places, 29 NEBs and 36 saddles", "hops": [{"hop": "the proton moves to another O", "saddles_on_the_way": 2, "at_the_highest": "a rearrangement on the way", "H_moves_Å": [3.62], "film's_change": {"furthest_move": "Zn by 1.03 Å", "move_over_0.5_Å": "1 Zn and 1 In", "bonds_broken": "1 In–O and 1 Zn–O", "bonds_made": "1 In–O and 1 Zn–O"}, "saddle": {"its_unstable_mode_moves_most": "Zn", "hydrogen": [{"nearest_O_Å": 0.968, "next_O_Å": 2.19, "between_those_O_Å": 2.57, "nearest_O's_metals": "Zn at 2.02 Å (4 O), In at 2.27 Å (7 O), Zn at 2.45 Å (4 O)", "Bader_charge_e": 0.53}], "atoms_within_3.5_Å_of_the_moving_H_xyz": "H 0.00 0.00 0.00; O 0.22 -0.24 0.91; Zn -2.01 -0.69 -0.01; Zn 2.10 -0.43 0.21; O -1.62 1.44 0.29; O -1.15 -1.19 -1.63; O 2.03 1.40 -0.92; Sn -0.28 2.46 -0.92; O -0.32 1.13 -2.38; In -0.67 1.38 2.23; O 0.68 2.92 0.84; O 2.40 -2.23 -0.33; O 2.90 0.71 1.48; O 0.01 -2.98 1.82", "imaginary_wavenumber_cm⁻¹": 110}, "end": {"hydrogen_is": "a hydroxyl", "hydrogen": [{"nearest_O_Å": 1.001, "next_O_Å": 1.67, "between_those_O_Å": 2.57, "nearest_O's_metals": "Zn at 2.04 Å (5 O), Sn at 2.13 Å (6 O), In at 2.27 Å (7 O)", "Bader_charge_e": 0.62}]}, "end_over_the_start_eV": {"r²SCAN": 0.54, "HSE06": 0.56, "DD-PBE0": 0.56, "HISS": 0.56}, "barrier_eV": {"r²SCAN": 0.9, "HSE06": 0.94, "DD-PBE0": 0.94, "HISS": 0.99, "HSE06, relaxed": 0.94}, "barrier's_range_across_methods": {"eV": 0.09, "percent_of_their_mean": 10}, "zero-point_change_eV": -0.03, "rates": {"100 °C": {"prefactor_THz": 47.0, "log10_of_the_rate_per_second": {"r²SCAN": 1.6, "HSE06": 1.0, "DD-PBE0": 1.0, "HISS": 0.4, "HSE06, relaxed": 1.0}, "range_in_decades": 1.2, "H's_rate_over_D's": 0.9}, "250 °C": {"prefactor_THz": 52.0, "log10_of_the_rate_per_second": {"r²SCAN": 5.1, "HSE06": 4.7, "DD-PBE0": 4.7, "HISS": 4.2, "HSE06, relaxed": 4.6}, "range_in_decades": 0.9, "H's_rate_over_D's": 0.9}, "400 °C": {"prefactor_THz": 56.0, "log10_of_the_rate_per_second": {"r²SCAN": 7.0, "HSE06": 6.7, "DD-PBE0": 6.7, "HISS": 6.4, "HSE06, relaxed": 6.7}, "range_in_decades": 0.7, "H's_rate_over_D's": 0.9}}, "notes": ["At the end, relaxing in HSE06 led to another structure, with a move of 0.6 Å, so that has no value."]}, {"hop": "the proton moves to another O", "saddles_on_the_way": 3, "at_the_highest": "H turns on its O", "H_moves_Å": [4.12], "film's_change": {"furthest_move": "Zn by 0.92 Å", "move_over_0.5_Å": "1 Zn and 1 In", "bonds_broken": "1 In–O and 1 Zn–O", "bonds_made": "1 In–O and 1 Zn–O"}, "saddle": {"its_unstable_mode_moves_most": "H", "hydrogen": [{"nearest_O_Å": 0.964, "next_O_Å": 2.31, "between_those_O_Å": 2.87, "nearest_O's_metals": "Sn at 2.04 Å (6 O), Sn at 2.09 Å (6 O)", "Bader_charge_e": 0.61}], "atoms_within_3.5_Å_of_the_moving_H_xyz": "H 0.00 0.00 0.00; O 0.40 0.81 0.33; Zn -1.50 -0.08 -1.70; O -2.30 -0.13 0.13; O -0.68 -1.86 -1.50; O -0.48 1.56 -2.12; Sn 0.32 1.39 2.28; Sn 0.25 2.67 -0.63; O -0.22 -0.51 2.72; In -1.81 -1.57 1.80; O 2.88 -1.29 -0.09; O 2.35 0.86 2.15; Zn 2.47 -1.19 1.85; O 2.27 2.47 -0.86", "imaginary_wavenumber_cm⁻¹": 276}, "end": {"hydrogen_is": "a hydroxyl", "hydrogen": [{"nearest_O_Å": 0.984, "next_O_Å": 2.03, "between_those_O_Å": 2.97, "nearest_O's_metals": "Zn at 2.09 Å (4 O), Sn at 2.12 Å (6 O), Sn at 2.20 Å (6 O)", "Bader_charge_e": 0.62}]}, "end_over_the_start_eV": {"r²SCAN": 0.38, "HSE06": 0.45, "DD-PBE0": 0.45, "HISS": 0.48, "HSE06, relaxed": 0.45}, "barrier_eV": {"r²SCAN": 1.02, "HSE06": 1.09, "DD-PBE0": 1.08, "HISS": 1.08, "HSE06, relaxed": 1.09}, "barrier's_range_across_methods": {"eV": 0.07, "percent_of_their_mean": 6}, "zero-point_change_eV": -0.03, "rates": {"100 °C": {"prefactor_THz": 44.0, "log10_of_the_rate_per_second": {"r²SCAN": -0.2, "HSE06": -1.0, "DD-PBE0": -1.0, "HISS": -1.0, "HSE06, relaxed": -1.0}, "range_in_decades": 0.9, "H's_rate_over_D's": 1.3}, "250 °C": {"prefactor_THz": 46.0, "log10_of_the_rate_per_second": {"r²SCAN": 3.8, "HSE06": 3.2, "DD-PBE0": 3.2, "HISS": 3.2, "HSE06, relaxed": 3.2}, "range_in_decades": 0.6, "H's_rate_over_D's": 1.3}, "400 °C": {"prefactor_THz": 49.0, "log10_of_the_rate_per_second": {"r²SCAN": 6.0, "HSE06": 5.5, "DD-PBE0": 5.6, "HISS": 5.6, "HSE06, relaxed": 5.6}, "range_in_decades": 0.5, "H's_rate_over_D's": 1.2}}}, {"hop": "the proton moves to another O", "saddles_on_the_way": 2, "H_moves_Å": [3.11], "film's_change": {"furthest_move": "Zn by 1.04 Å", "move_over_0.5_Å": "1 Zn, 3 O and 1 Sn", "bonds_broken": "1 In–O, 2 Sn–O and 2 Zn–O", "bonds_made": "1 In–O, 1 Sn–O and 2 Zn–O"}, "saddle": {"its_unstable_mode_moves_most": "H", "hydrogen": [{"nearest_O_Å": 1.136, "next_O_Å": 1.3, "between_those_O_Å": 2.35, "nearest_O's_metals": "Sn at 2.04 Å (6 O), Zn at 2.09 Å (4 O), Sn at 2.20 Å (6 O)", "Bader_charge_e": 0.62}], "atoms_within_3.5_Å_of_the_moving_H_xyz": "H 0.00 0.00 0.00; O -0.92 -0.42 -0.52; O 0.53 0.59 1.04; Zn -1.40 0.15 1.43; O -0.15 1.96 -1.35; Sn 0.39 2.64 0.41; Zn 2.39 0.21 1.32; Zn 2.27 -1.30 -1.11; Sn -1.83 0.96 -1.97; Sn -1.05 -2.10 -1.66; O -1.33 2.20 1.60; O 0.91 -2.13 -2.17; O 2.73 -1.57 0.79; O 2.44 2.24 0.17; O 0.09 -3.47 0.00; O 0.25 -2.02 2.84", "imaginary_wavenumber_cm⁻¹": 604}, "end": {"hydrogen_is": "a hydroxyl", "hydrogen": [{"nearest_O_Å": 1.0, "next_O_Å": 1.56, "between_those_O_Å": 2.55, "nearest_O's_metals": "Zn at 1.97 Å (4 O), Sn at 2.05 Å (6 O)", "Bader_charge_e": 0.63}]}, "end_over_the_start_eV": {"r²SCAN": 0.47, "HSE06": 0.41, "DD-PBE0": 0.4, "HISS": 0.33, "HSE06, relaxed": 0.42}, "barrier_eV": {"r²SCAN": 1.03, "HSE06": 0.95, "DD-PBE0": 0.96, "HISS": 0.9, "HSE06, relaxed": 0.94}, "barrier's_range_across_methods": {"eV": 0.13, "percent_of_their_mean": 14}, "zero-point_change_eV": -0.07, "rates": {"100 °C": {"prefactor_THz": 56.0, "log10_of_the_rate_per_second": {"r²SCAN": -0.2, "HSE06": 0.9, "DD-PBE0": 0.8, "HISS": 1.6, "HSE06, relaxed": 1.1}, "range_in_decades": 1.8, "H's_rate_over_D's": 3.1}, "250 °C": {"prefactor_THz": 29.0, "log10_of_the_rate_per_second": {"r²SCAN": 3.5, "HSE06": 4.3, "DD-PBE0": 4.2, "HISS": 4.8, "HSE06, relaxed": 4.4}, "range_in_decades": 1.3, "H's_rate_over_D's": 2.2}, "400 °C": {"prefactor_THz": 20.0, "log10_of_the_rate_per_second": {"r²SCAN": 5.6, "HSE06": 6.2, "DD-PBE0": 6.1, "HISS": 6.6, "HSE06, relaxed": 6.3}, "range_in_decades": 1.0, "H's_rate_over_D's": 1.9}}}]}, {"charge": "−1", "start": {"hydrogen_is": "H on metal", "hydrogen": [{"nearest_O_Å": 2.339, "its_metals": "Sn at 1.72 Å (5 O), In at 2.40 Å (6 O)", "Bader_charge_e": -0.37}]}, "search": "22 relaxations at neighbouring places, 11 NEBs and 17 saddles", "ionising": "It can give electrons to the conduction band, as it becomes a hydroxyl. In r²SCAN the lowest such way found has its top 0.60 eV over the start. That is only an upper bound, and has no rate, since the band lies well over its true edge at this k-point. That way is lower than any hop that was found at this charge, so in r²SCAN it would probably ionise first.", "hops": [{"hop": "H moves among the metals", "saddles_on_the_way": 1, "H_moves_Å": [2.23], "film's_change": {"furthest_move": "O by 1.54 Å", "move_over_0.5_Å": "3 O, 1 In and 1 Sn", "bonds_broken": "2 In–O and 2 Sn–O", "bonds_made": "2 In–O, 1 Sn–O and 1 Zn–O"}, "saddle": {"its_unstable_mode_moves_most": "H", "hydrogen": [{"nearest_O_Å": 2.235, "its_metals": "Zn at 1.71 Å (4 O), Sn at 2.21 Å (6 O)", "Bader_charge_e": -0.4}], "atoms_within_3.5_Å_of_the_moving_H_xyz": "H 0.00 0.00 0.00; Zn 1.58 0.19 0.61; Sn -1.64 -0.48 1.39; O 0.38 -0.66 2.10; O -0.24 1.99 -1.33; O -2.26 -0.58 -0.67; O -1.80 1.63 1.02; O 2.29 -0.30 -1.30; Sn 1.13 1.11 -2.52; O 0.30 -2.77 -1.14; O 1.64 2.43 0.71; O 0.15 -0.65 -2.96; Zn -0.25 2.94 0.70; In -2.47 1.48 -1.07; In -1.45 -1.88 -2.16; Sn 1.73 -1.97 -2.29", "imaginary_wavenumber_cm⁻¹": 124}, "end": {"hydrogen_is": "H on metal", "hydrogen": [{"nearest_O_Å": 2.278, "its_metals": "Zn at 1.64 Å (4 O), Sn at 1.92 Å (5 O)", "Bader_charge_e": -0.42}]}, "end_over_the_start_eV": {"r²SCAN": 0.31, "HSE06": 0.27, "DD-PBE0": 0.27, "HISS": 0.18, "HSE06, relaxed": 0.29}, "barrier_eV": {"r²SCAN": 0.73, "HSE06": 0.84, "DD-PBE0": 0.85, "HISS": 0.99, "HSE06, relaxed": 0.86}, "barrier's_range_across_methods": {"eV": 0.25, "percent_of_their_mean": 29}, "zero-point_change_eV": -0.06, "rates": {"100 °C": {"prefactor_THz": 47.0, "log10_of_the_rate_per_second": {"r²SCAN": 3.8, "HSE06": 2.3, "DD-PBE0": 2.2, "HISS": 0.4, "HSE06, relaxed": 2.1}, "range_in_decades": 3.4, "H's_rate_over_D's": 1.4}, "250 °C": {"prefactor_THz": 35.0, "log10_of_the_rate_per_second": {"r²SCAN": 6.5, "HSE06": 5.4, "DD-PBE0": 5.3, "HISS": 4.0, "HSE06, relaxed": 5.3}, "range_in_decades": 2.4, "H's_rate_over_D's": 1.2}, "400 °C": {"prefactor_THz": 30.0, "log10_of_the_rate_per_second": {"r²SCAN": 8.0, "HSE06": 7.2, "DD-PBE0": 7.1, "HISS": 6.1, "HSE06, relaxed": 7.0}, "range_in_decades": 1.9, "H's_rate_over_D's": 1.2}}}]}], "note_on_the_runs": "A run of rough relaxations has up to four, with the time of all and the steps of the longest.", "run_times": ["rough r²SCAN relaxations of a search, in our DFT code, 11 runs (151 atoms): 151 to 677 s each on 4 vCPUs (AMD EPYC).", "rough r²SCAN bands, with their saddles and descents, in our DFT code, 40 runs (151 atoms): 229 to 4,127 s each on 4 vCPUs (AMD EPYC, Intel Xeon).", "r²SCAN saddle search and single point, in our DFT code, 5 runs (151 atoms): 188 to 605 s each on 8 vCPUs (AMD EPYC, Intel Xeon).", "single points in HSE06, DD-PBE0, HISS, with the search for lower states, in our DFT code, 8 runs (151 atoms): 38 to 66 s each on one H100.", "HSE06 saddle search and single point, in our DFT code, 4 runs (151 atoms): 30 to 52 s each on one H100.", "r²SCAN relaxation and single point, in our DFT code, 4 runs (151 atoms): 184 to 439 s each on 8 vCPUs (AMD EPYC, Intel Xeon).", "HSE06 relaxation and single point, in our DFT code, 4 runs (151 atoms): 23 to 25 s each on one H100.", "the whole cell's rough r²SCAN force constants, by finite differences, in our DFT code, 7 runs (151 atoms): 149 to 189 s each on one H100.", "single points in r²SCAN, HSE06, DD-PBE0, HISS, with the search for lower states, in our DFT code, 2 runs (151 atoms): 38 to 41 s each on one H100."]}